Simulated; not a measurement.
{"material": "amorphous Sn₅₃In₃₁Al₁₆ oxide", "family": "amorphous oxide semiconductors", "design": {"base": "Sn", "second": "In", "second_percent": 31, "third": "Al", "third_percent": 16, "fourth": null, "fourth_percent": 0}, "nominal_atomic_percent": {"Al": 5.79, "In": 11.21, "O": 63.83, "Sn": 19.17}, "method": "One cell of this glass, which learned potentials quenched from the melt and DFT then relaxed. One cell's values scatter about the glass's. Springs kept the hot anions from pairing. So fast a quench leaves more disorder than a real glass has, and the composition may really crystallise or unmix. VASP then calculated the cells in r²SCAN+rVV10 at one k-point, without spin. A cell counts as relaxed if no force is over 0.15 eV/Å. A learned potential proposes how the ions follow a strain or a field, and directions in which it slides are pinned. That can leave one cell's modulus a fifth too high. The moduli are Voigt's averages, an upper bound. Neighbours are counted within 1.32 times the cation's usual distance to its three nearest anions, and their means are over the cations. The mean bond length averages each kind of bond's median. The formation energy is from the elements' crystals and molecules, whose runs had their own cutoff and k-meshes, with no correction. The electrons' responses are plain r²SCAN's. The spectrum is of independent electrons on a finer mesh, with the empty bands raised by HSE06's shift. Tauc's line is fitted where α is 30,000 to 200,000 per cm, and no gap is given where it ends well below the cells' lowest transitions. The index is at 633 nm, from ε∞ in a finite field, with that spectrum's dispersion.", "check_against_measurements": {"summary": "Against measurements on dense films and bulk glasses of oxides and oxynitrides, this method's mean error, and its root-mean-square error in a change, were: density 1% low and 5% (45 cases); Young's modulus 18% low and 21% (29 cases); index 1% high and 3% (34 cases); dielectric constant κ 3% low and 37% (76 cases); Tauc gap 13% low and 23% (31 cases, and 1 with no value). Over amorphous materials of all sorts, they were 1% high and 2% for 50 bond lengths, and 1% high and 13% for 53 coordination numbers. No formation energy or thermal conductivity was compared.", "properties": {"density": {"bar": "met", "least_change_taken_as_resolved": "12%"}, "Young's modulus": {"bar": "missed, with an error in a change of 21% (23% among films), against a bar of 11% and 64% for predicting no change", "least_change_taken_as_resolved": "26%"}, "refractive index": {"bar": "missed, with an error in a change of 4.1% among films, against a bar of 3.5% and 19% for predicting no change", "least_change_taken_as_resolved": "7%"}, "dielectric constant κ": {"bar": "missed, with an error in a change of 37% (45% among films), against a bar of 15% and 90% for predicting no change", "least_change_taken_as_resolved": "57%"}, "mean bond length": {"bar": "missed, with an error in a change of 2.7% among films, against a bar of 2% and 22% for predicting no change", "least_change_taken_as_resolved": "4%"}, "mean coordination number": {"bar": "missed, with an error in a change of 13% (15% among films), against a bar of 10% and 69% for predicting no change", "least_change_taken_as_resolved": "17%"}}}, "atoms_in_the_cell": {"Al": 6, "In": 12, "O": 65, "Sn": 19}, "density_g_per_cm3": 6.235, "youngs_modulus_gpa": 126.17, "mean_coordination": 5.568, "mean_bond_length_angstrom": 2.052, "formation_energy_ev_per_atom": -1.975, "bulk_modulus_gpa": 106.834, "shear_modulus_gpa": 48.409, "failures": [], "structure_from_the_learned_potential": {"cubic_cell_side_angstrom": 10.887, "positions_angstrom": {"Al": [[8.298, 9.352, 5.536], [1.519, 8.438, 0.933], [4.318, 7.986, 10.283], [8.746, 0.945, 7.294], [4.647, 6.898, 7.777], [4.242, 3.11, 1.778]], "In": [[0.622, 9.697, 5.528], [1.825, 2.254, 4.062], [2.782, 0.401, 0.241], [7.789, 3.866, 7.363], [0.973, 3.711, 1.279], [9.971, 9.122, 9.511], [10.724, 0.668, 1.183], [0.112, 2.065, 9.26], [5.24, 4.883, 10.06], [2.835, 1.633, 7.159], [7.654, 0.115, 0.517], [4.371, 4.495, 5.303]], "O": [[8.47, 4.643, 9.197], [9.249, 0.14, 5.777], [0.27, 8.597, 7.338], [9.57, 2.334, 7.866], [8.719, 10.435, 8.373], [6.743, 5.782, 0.283], [1.251, 1.867, 0.111], [9.548, 7.045, 8.788], [2.898, 9.021, 10.408], [8.198, 4.087, 1.874], [3.227, 8.265, 7.333], [7.104, 8.671, 4.362], [6.528, 3.127, 9.664], [3.251, 5.685, 3.92], [7.092, 2.026, 1.182], [5.301, 7.343, 6.082], [4.895, 1.712, 7.395], [9.789, 8.887, 4.555], [9.142, 0.152, 2.797], [4.237, 10.613, 5.413], [6.667, 1.001, 4.102], [1.506, 10.187, 1.417], [9.231, 6.387, 0.388], [5.049, 7.74, 0.969], [4.383, 8.277, 3.463], [5.261, 8.444, 8.842], [3.677, 5.403, 7.114], [0.801, 0.436, 4.266], [7.909, 8.091, 1.93], [2.443, 7.108, 1.779], [6.344, 0.252, 9.68], [0.147, 2.964, 5.126], [0.35, 6.181, 5.218], [2.02, 8.347, 4.701], [6.843, 10.054, 6.567], [4.35, 1.789, 0.555], [7.34, 1.898, 6.788], [1.713, 5.009, 10.573], [9.228, 1.486, 10.643], [10.312, 3.898, 10.694], [9.183, 5.099, 6.363], [4.331, 4.741, 1.104], [1.818, 10.775, 6.871], [3.927, 3.507, 9.279], [8.608, 3.003, 4.305], [7.764, 8.534, 9.898], [8.649, 6.037, 3.866], [3.367, 0.478, 9.111], [2.618, 2.933, 2.345], [8.367, 7.724, 6.426], [0.39, 5.06, 2.891], [0.591, 7.838, 10.417], [9.528, 9.848, 0.636], [6.043, 10.384, 1.574], [6.448, 4.782, 5.694], [0.732, 5.738, 8.2], [5.239, 3.372, 3.234], [1.583, 2.993, 8.06], [10.812, 2.253, 2.543], [0.633, 10.593, 9.405], [6.178, 6.364, 3.117], [6.235, 5.987, 8.383], [3.321, 2.693, 5.398], [0.264, 7.986, 2.302], [3.839, 6.456, 9.461]], "Sn": [[7.926, 6.049, 1.934], [6.834, 9.612, 8.521], [7.064, 6.661, 5.143], [10.014, 4.614, 4.524], [2.454, 4.743, 8.625], [10.288, 6.769, 6.923], [9.893, 1.404, 4.242], [5.03, 1.764, 9.46], [1.404, 6.745, 3.557], [2.101, 9.558, 8.454], [10.826, 5.906, 10.117], [3.896, 8.675, 5.393], [5.845, 0.828, 5.856], [4.266, 6.378, 2.288], [8.293, 3.3, 10.821], [6.086, 8.781, 2.584], [7.066, 2.656, 3.057], [7.777, 6.535, 9.623], [9.529, 9.045, 2.576]]}}, "structure_relaxed_by_dft": {"cubic_cell_side_angstrom": 10.879, "positions_angstrom": {"Al": [[8.286, 9.347, 5.531], [1.523, 8.428, 0.929], [4.312, 7.978, 10.276], [8.747, 0.941, 7.288], [4.638, 6.899, 7.768], [4.238, 3.108, 1.781]], "In": [[0.61, 9.692, 5.522], [1.839, 2.235, 4.068], [2.79, 0.401, 0.256], [7.798, 3.853, 7.358], [0.978, 3.707, 1.279], [9.965, 9.113, 9.502], [10.716, 0.666, 1.173], [0.113, 2.072, 9.255], [5.241, 4.876, 10.049], [2.828, 1.636, 7.159], [7.647, 0.114, 0.509], [4.37, 4.5, 5.305]], "O": [[8.462, 4.646, 9.191], [9.243, 0.138, 5.769], [0.268, 8.593, 7.34], [9.569, 2.338, 7.853], [8.712, 10.422, 8.363], [6.74, 5.772, 0.288], [1.262, 1.864, 0.11], [9.537, 7.041, 8.783], [2.893, 9.009, 10.404], [8.199, 4.081, 1.875], [3.224, 8.26, 7.325], [7.091, 8.67, 4.358], [6.53, 3.118, 9.647], [3.248, 5.69, 3.923], [7.087, 2.024, 1.178], [5.288, 7.333, 6.073], [4.89, 1.707, 7.393], [9.774, 8.87, 4.552], [9.119, 0.151, 2.8], [4.24, 10.605, 5.405], [6.659, 0.997, 4.093], [1.504, 10.174, 1.42], [9.228, 6.388, 0.396], [5.055, 7.735, 0.964], [4.378, 8.28, 3.456], [5.25, 8.442, 8.833], [3.672, 5.404, 7.11], [0.8, 0.43, 4.25], [7.896, 8.084, 1.928], [2.447, 7.104, 1.774], [6.333, 0.245, 9.668], [0.162, 2.966, 5.119], [0.353, 6.182, 5.218], [2.013, 8.342, 4.693], [6.834, 10.047, 6.558], [4.348, 1.792, 0.558], [7.335, 1.889, 6.79], [1.718, 5.012, 10.567], [9.221, 1.481, 10.623], [10.306, 3.896, 10.686], [9.181, 5.095, 6.36], [4.334, 4.735, 1.105], [1.822, 10.763, 6.858], [3.919, 3.503, 9.269], [8.6, 3.005, 4.309], [7.747, 8.529, 9.9], [8.642, 6.029, 3.866], [3.363, 0.469, 9.11], [2.616, 2.928, 2.351], [8.356, 7.722, 6.431], [0.392, 5.057, 2.887], [0.594, 7.829, 10.406], [9.522, 9.836, 0.632], [6.023, 10.388, 1.567], [6.448, 4.774, 5.702], [0.729, 5.738, 8.195], [5.238, 3.376, 3.239], [1.578, 2.999, 8.055], [10.789, 2.256, 2.529], [0.629, 10.587, 9.398], [6.173, 6.347, 3.12], [6.228, 5.997, 8.38], [3.331, 2.692, 5.399], [0.267, 7.977, 2.301], [3.833, 6.452, 9.451]], "Sn": [[7.922, 6.041, 1.937], [6.828, 9.6, 8.51], [7.058, 6.655, 5.144], [10.015, 4.612, 4.523], [2.451, 4.749, 8.619], [10.286, 6.761, 6.922], [9.887, 1.407, 4.23], [5.025, 1.765, 9.453], [1.405, 6.737, 3.553], [2.096, 9.553, 8.448], [10.816, 5.902, 10.113], [3.885, 8.671, 5.382], [5.839, 0.836, 5.851], [4.267, 6.371, 2.289], [8.289, 3.297, 10.813], [6.081, 8.783, 2.58], [7.063, 2.655, 3.052], [7.769, 6.531, 9.619], [9.521, 9.035, 2.574]]}}, "run_times": ["melt and quench on the learned potential PET-MAD-S 1.6 (with VASP's single points, to correct its pressure), 6 runs (97 to 102 atoms): 3,154 to 6,204 s each on 16 vCPUs (AMD EPYC, Intel Xeon).", "r²SCAN+rVV10 relaxation in VASP, 6 runs (97 to 102 atoms): 514 to 1,333 s each on 16 vCPUs (AMD EPYC, Intel Xeon).", "r²SCAN response to a field in VASP, 4 runs (97 to 102 atoms): 2,101 to 3,009 s each on 16 vCPUs (AMD EPYC).", "r²SCAN+rVV10 force constants in VASP, 4 runs (97 to 102 atoms): 725 to 896 s each on 16 vCPUs (AMD EPYC, Intel Xeon).", "r²SCAN+rVV10 elastic constants in VASP, 6 runs (97 to 102 atoms): 1,063 to 2,052 s each on 16 vCPUs (AMD EPYC, Intel Xeon).", "HSE06 levels in VASP, 4 runs (97 to 102 atoms): 267 to 363 s each on 16 vCPUs (AMD EPYC).", "r²SCAN optical spectrum in VASP, 4 runs (97 to 102 atoms): 854 to 1,902 s each on 16 vCPUs (AMD EPYC)."]}